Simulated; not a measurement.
{"formula": "Pu2OCl3", "space_group": "C2/m", "property": "altermagnetism and spin splitting", "method": {"name": "r²SCAN+U (U = 1 eV on Pu)", "program": "dft", "known_error": "Its classing of a given order agreed with a second analysis for all 137 antiferromagnets in our tests, so it is as sure as the calculated order and structure."}, "notes": ["The values leave out spin–orbit coupling.", "The remaining notes are on the crystal's structure and ground state.", "The moments on plutonium are the spins alone, without the orbital moment, which opposes the spin and is usually as large or larger. The real moments on plutonium, and their order, may be quite different, or they may vanish. With five 5f electrons plutonium's real moment is about 1 μB at most, and with six it is zero, so a larger spin here doesn't mean a larger real moment.", "r²SCAN+U can choose the wrong magnetic order, or give one to a crystal that really has none."], "caution": "The crystal's structure or ground state is in some doubt; see the notes after the results.", "structure": {"cell": {"a": 15.741, "b": 4.026, "c": 10.439, "beta": 117.79}, "sites": [["Pu", "4i", 0.0907, 0, 0.4408], ["Pu", "4i", 0.3664, 0, 0.2085], ["O", "4i", 0.0762, 0, 0.6577], ["Cl", "4i", 0.1621, 0, 0.0076], ["Cl", "4i", 0.2698, 0, 0.383], ["Cl", "4i", 0.4483, 0, 0.7755]], "relaxed_in": "r²SCAN+U (U = 1 eV on Pu)", "starting_structure": "a calculated one from the Alexandria database"}, "values": {"is_altermagnet": false, "largest_spin_moment_within_a_sphere_μB": 4.61}, "ground_state": {"method": "r²SCAN+U", "program": "dft", "energy_above_hull_meV_per_atom": 15, "magnetic_order": "antiferromagnetic"}, "notes_on_the_results": {"notes": ["In the calculated order, spins are opposed in all of the Pu1–Pu1 pairs at 3.60 Å and in none of the Pu1–Pu2 pairs at 3.80 Å. An element's sites are numbered as they come in the structure. The real crystal's pattern can be another.", "It isn't an altermagnet, since a translation takes one spin's atoms to the other's, which makes the two spins' bands the same at every k-point. None of the orders that were searched is one.", "The remaining notes are on the crystal's structure and ground state.", "The lowest calculated mixture of competing phases rests on the fitted energy of Pu, with which that metal's compounds can be off by 1 eV for each of its atoms. Alloys and other metal-rich compounds of Pu are left out in r²SCAN+U, and one of them might lower the mixture."]}}